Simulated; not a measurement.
{"material": "amorphous Be₀.₅Hf₀.₅O₀.₉₁N₀.₃₉ on monolayer MoS₂", "family": "amorphous insulators on monolayer channels", "design": {"channel": "MoS2", "host": "Hf", "guest": "Be", "share": 0.5, "nitrogen": 0.3}, "what": "one periodic stack of amorphous Be₀.₅Hf₀.₅O₀.₉₁N₀.₃₉ and monolayer MoS₂, with two interfaces", "formula": "Be29Hf29Mo12H8N24O55S24", "method": "A stack is periodic, with one perfect trigonal prismatic sheet of 12 formula units between the two faces of a film of the insulator. The film was melted and quenched alone by the learned potential PET-MAD, with every mass set to 25 u, and four hydrogens on each face, which extra anions balance (two H₂O in an oxide). Restraints kept it within 21 Å, the anions apart, and each hydrogen on an anion near its face. That potential, with D3's dispersion, laid the sheet on the film and set the stack's height. Then r²SCAN+rVV10 relaxed its atoms for up to about eight steps at Γ, and r²SCAN at one other k-point lined up the sheet and the film's middle by the potentials at their atoms. The insulator's edges are medians over 6 cells of the glass alone, which PET-MAD quenched and r²SCAN relaxed. They are from PBE0 with 1/ε∞ of exact exchange, in one snapshot of PET-MAD's zero-point and 300 K vibrations. The sheet is cut from the 2H crystal, as r²SCAN+rVV10 relaxes that. Its edges are the free sheet's in HSE06, each moved as spin–orbit coupling moves r²SCAN's. The code is our DFT code, but for the crystal, the spin–orbit shifts and the glass's ε∞, which are VASP's.", "check_against_measurements": {"summary": "This method failed its check, against 20 barriers for holes by photoemission on MoS₂ and WS₂ of one or more layers. A change of insulator was 1.31 eV off (root mean square), where 0.5 was allowed and predicting no change gives 1.28. The values were 1.0 eV off, and the worst, one each of TiO₂ and ZnO, 2.5 eV. Three changes of channel on silica were 0.95 eV off, against 0.57. Six conduction edges by internal photoemission were from 0.4 eV too low to 1.4 eV too high. These figures are from before hydrogen was tethered to the anions in the melt. The channel's gap, which the barrier for electrons subtracts, is unchecked, as are the density, the permittivity and the bonds.", "properties": {}}, "caveats": ["The barriers rest on the dipoles of the film's faces, which the potential and the assumed amount of hydrogen set, and the standard errors leave that out. The potential feels no long-range field, and nothing keeps a film unpolarised. So a stack's barriers are for the film's middle, between faces whose own can differ by 2 eV. An insulator that is grown on a sheet may meet it quite differently, and its screening of the sheet's gap isn't included.", "A stack has a gap if r²SCAN gives it over 0.3 eV at its one k-point. The others are averaged in, and the mean is unsound if they are the majority.", "By our own rule, a cell is partly crystallised if its cations' strongest Bragg peak is over half a perfect crystal's. Glassy ones have 0.15 to 0.4 of it, and some lie between.", "The hybrid's gaps of these glasses can miss those of real films by about 2 eV either way. Silica's is 9.9 eV against a measured 8.9 (Afanas'ev and Stesmans, 2000).", "The quick quench leaves defects in some films, such as molecules of water, or silicon with under four anions."], "against_photoemission": "This very pair wasn't compared. In the check's Hf₀.₆₄Al₀.₃₆O₁.₈₂ on multilayer MoS₂, the barrier for holes is 0.34 eV below one group's measured value. In the check's HfO₂ on multilayer MoS₂, the barrier for holes is 0.19 eV above the median of 2 series of measurements (whose values span 0.2 eV). Nitrogen moves the valence edge, and this design may miss by another amount.", "this_stack": {"electron_barrier_ev": 2.19, "hole_barrier_ev": 0.509, "r2scan_gap_at_one_k_point_ev": 1.456}, "mean_of_all_stacks": {"electron_barrier_ev": 2.311, "hole_barrier_ev": 0.383, "percent_with_a_gap": 100.0}, "partly_crystallised": false, "strongest_bragg_peak_of_the_cations": 0.145, "closest_pair_across_without_hydrogen": {"atoms": "S–O", "angstrom": 3.09}, "hydrogens_on_no_anion": 0, "oxygens_with_two_or_more_hydrogens": 0, "quench_ps": 15.0, "structure_from_learned_potential": {"lattice_angstrom": [[11.0, 0.0, 0.0], [-5.5, 9.526, 0.0], [0.0, 0.0, 24.585]], "sites_fractional": [["Mo", 0.1448, 0.6438, 0.0573], ["S", 0.8129, 0.3116, 0.9938], ["S", 0.8113, 0.3115, 0.1204], ["Mo", 0.3114, 0.9778, 0.0571], ["S", 0.9784, 0.6441, 0.9938], ["S", 0.9785, 0.6456, 0.1201], ["Mo", 0.1454, 0.1439, 0.0578], ["S", 0.8115, 0.8101, 0.9935], ["S", 0.8114, 0.8102, 0.1203], ["Mo", 0.3107, 0.4763, 0.0573], ["S", 0.9777, 0.1433, 0.9952], ["S", 0.9769, 0.1429, 0.1205], ["Mo", 0.4776, 0.8098, 0.0561], ["S", 0.1448, 0.477, 0.9943], ["S", 0.1452, 0.478, 0.1208], ["Mo", 0.4789, 0.3118, 0.0575], ["S", 0.1449, 0.978, 0.994], ["S", 0.1435, 0.9762, 0.1202], ["Mo", 0.6455, 0.6433, 0.0568], ["S", 0.312, 0.3107, 0.9945], ["S", 0.3119, 0.3111, 0.121], ["Mo", 0.8106, 0.9754, 0.0571], ["S", 0.4777, 0.6424, 0.9936], ["S", 0.4779, 0.6434, 0.119], ["Mo", 0.6452, 0.1448, 0.0567], ["S", 0.3106, 0.8107, 0.9936], ["S", 0.3126, 0.8114, 0.1201], ["Mo", 0.8114, 0.4779, 0.057], ["S", 0.4784, 0.1453, 0.9939], ["S", 0.4788, 0.1451, 0.1203], ["Mo", 0.9777, 0.8106, 0.0568], ["S", 0.6448, 0.4768, 0.9939], ["S", 0.6455, 0.4784, 0.1205], ["Mo", 0.9785, 0.3114, 0.0577], ["S", 0.6452, 0.9775, 0.9933], ["S", 0.6436, 0.9762, 0.1191], ["N", 0.2053, 0.7848, 0.265], ["N", 0.5577, 0.8131, 0.4932], ["Be", 0.8151, 0.2379, 0.7699], ["Hf", 0.0454, 0.1231, 0.725], ["Be", 0.3677, 0.2227, 0.771], ["Hf", 0.5248, 0.913, 0.6307], ["O", 0.2265, 0.2565, 0.4847], ["O", 0.7855, 0.4876, 0.6874], ["O", 0.7457, 0.1018, 0.2312], ["Hf", 0.4541, 0.4028, 0.527], ["Hf", 0.7249, 0.4184, 0.7667], ["Hf", 0.8932, 0.7724, 0.7341], ["O", 0.4236, 0.7898, 0.3756], ["O", 0.8557, 0.0225, 0.67], ["Be", 0.0338, 0.7134, 0.2569], ["N", 0.2622, 0.7752, 0.5054], ["O", 0.1228, 0.9311, 0.4483], ["Hf", 0.0412, 0.3661, 0.3873], ["N", 0.0227, 0.5352, 0.3493], ["Be", 0.3342, 0.9301, 0.24], ["N", 0.1735, 0.4707, 0.7819], ["Hf", 0.2975, 0.9776, 0.4966], ["O", 0.7284, 0.6092, 0.775], ["O", 0.3444, 0.0668, 0.7627], ["O", 0.1894, 0.4805, 0.5951], ["O", 0.5696, 0.7614, 0.6766], ["N", 0.1764, 0.8135, 0.6325], ["N", 0.9177, 0.1789, 0.7774], ["N", 0.188, 0.5307, 0.4392], ["Hf", 0.02, 0.3463, 0.8337], ["Be", 0.1456, 0.1312, 0.5274], ["N", 0.0743, 0.2396, 0.258], ["O", 0.4486, 0.5517, 0.7778], ["O", 0.7185, 0.7043, 0.3223], ["Be", 0.6598, 0.9732, 0.479], ["Hf", 0.5592, 0.2734, 0.4268], ["O", 0.1843, 0.7896, 0.3831], ["Be", 0.242, 0.2473, 0.4217], ["O", 0.4671, 0.9867, 0.556], ["O", 0.0408, 0.521, 0.5259], ["N", 0.4331, 0.9138, 0.7022], ["Hf", 0.521, 0.0513, 0.7605], ["O", 0.36, 0.5166, 0.5081], ["O", 0.4002, 0.2799, 0.2991], ["Be", 0.4281, 0.827, 0.5307], ["Be", 0.893, 0.8191, 0.3208], ["Hf", 0.8046, 0.321, 0.6576], ["N", 0.6791, 0.4169, 0.3626], ["O", 0.3617, 0.2242, 0.4062], ["O", 0.6983, 0.3601, 0.595], ["O", 0.6546, 0.2863, 0.2622], ["Be", 0.1614, 0.9128, 0.3888], ["Hf", 0.7125, 0.7747, 0.5305], ["O", 0.8043, 0.7452, 0.4637], ["Hf", 0.0317, 0.8737, 0.6082], ["O", 0.9073, 0.9358, 0.5546], ["Hf", 0.8658, 0.0869, 0.5914], ["O", 0.1143, 0.271, 0.6643], ["Hf", 0.5596, 0.0037, 0.3711], ["O", 0.7509, 0.0934, 0.5216], ["Hf", 0.2591, 0.3513, 0.2983], ["N", 0.1482, 0.2527, 0.3694], ["Be", 0.5611, 0.5083, 0.7825], ["O", 0.0827, 0.2022, 0.5644], ["O", 0.3485, 0.3634, 0.6014], ["O", 0.3216, 0.7593, 0.795], ["N", 0.0898, 0.975, 0.6887], ["Hf", 0.6283, 0.1898, 0.5463], ["O", 0.0156, 0.4413, 0.6837], ["Be", 0.74, 0.8513, 0.6552], ["Hf", 0.7074, 0.6068, 0.3959], ["O", 0.6858, 0.8868, 0.5961], ["O", 0.4657, 0.2195, 0.5181], ["Be", 0.1353, 0.636, 0.4703], ["Be", 0.5503, 0.2863, 0.3069], ["O", 0.4936, 0.9984, 0.2384], ["Be", 0.1515, 0.4966, 0.7187], ["O", 0.0999, 0.2706, 0.8831], ["Be", 0.1917, 0.2706, 0.6129], ["Be", 0.0645, 0.3748, 0.6369], ["Hf", 0.4517, 0.731, 0.7487], ["N", 0.622, 0.9333, 0.7888], ["N", 0.8522, 0.2481, 0.3429], ["O", 0.5611, 0.7839, 0.2339], ["O", 0.927, 0.2953, 0.6002], ["Hf", 0.405, 0.5772, 0.6228], ["Hf", 0.2261, 0.678, 0.3265], ["N", 0.3288, 0.5603, 0.3048], ["Hf", 0.7578, 0.5733, 0.615], ["Hf", 0.1818, 0.674, 0.5819], ["O", 0.4972, 0.1446, 0.3469], ["Hf", 0.1356, 0.3974, 0.5114], ["N", 0.5269, 0.3449, 0.7833], ["O", 0.052, 0.7422, 0.7506], ["O", 0.1034, 0.5617, 0.8637], ["Be", 0.6032, 0.9448, 0.2475], ["N", 0.6939, 0.2208, 0.7281], ["N", 0.824, 0.7592, 0.6555], ["Hf", 0.2136, 0.8901, 0.7105], ["O", 0.7212, 0.2813, 0.4745], ["N", 0.8958, 0.9324, 0.7774], ["Be", 0.9488, 0.5931, 0.5154], ["O", 0.9925, 0.8218, 0.274], ["O", 0.6787, 0.1206, 0.6205], ["N", 0.5962, 0.584, 0.5732], ["Hf", 0.8665, 0.1087, 0.2943], ["Be", 0.2052, 0.6183, 0.8147], ["O", 0.8386, 0.3565, 0.8137], ["O", 0.19, 0.0216, 0.3412], ["Be", 0.3501, 0.157, 0.3472], ["O", 0.9903, 0.6468, 0.4559], ["Hf", 0.5458, 0.7237, 0.3165], ["Be", 0.0821, 0.082, 0.3489], ["Hf", 0.4059, 0.6582, 0.4431], ["O", 0.9317, 0.9828, 0.3331], ["O", 0.304, 0.5835, 0.6915], ["O", 0.1843, 0.0258, 0.5525], ["Be", 0.2902, 0.4179, 0.7754], ["O", 0.9673, 0.2756, 0.4606], ["O", 0.527, 0.6197, 0.3951], ["O", 0.2666, 0.0279, 0.2373], ["Be", 0.0223, 0.6639, 0.3883], ["Be", 0.9637, 0.7863, 0.4452], ["O", 0.9265, 0.7406, 0.3783], ["O", 0.7075, 0.0553, 0.4261], ["N", 0.3936, 0.7358, 0.5889], ["N", 0.6496, 0.9405, 0.3149], ["O", 0.5853, 0.458, 0.4611], ["Be", 0.8024, 0.1937, 0.4645], ["N", 0.9275, 0.6686, 0.5676], ["O", 0.9148, 0.5525, 0.2476], ["Be", 0.6296, 0.1465, 0.2374], ["O", 0.2437, 0.2575, 0.7632], ["Be", 0.1533, 0.9271, 0.281], ["Be", 0.8004, 0.0104, 0.7814], ["O", 0.458, 0.0469, 0.4431], ["Hf", 0.8266, 0.408, 0.3135], ["H", 0.5068, 0.7302, 0.203], ["H", 0.0682, 0.2519, 0.2172], ["H", 0.8507, 0.5371, 0.2182], ["H", 0.3213, 0.128, 0.2429], ["H", 0.1226, 0.2356, 0.9147], ["H", 0.0869, 0.6097, 0.8928], ["H", 0.6056, 0.9055, 0.8292], ["H", 0.9328, 0.9367, 0.816]]}, "structure_after_r2scan": {"lattice_angstrom": [[11.0, 0.0, 0.0], [-5.5, 9.526, 0.0], [0.0, 0.0, 24.585]], "sites_fractional": [["Mo", 0.1074, 0.6244, 0.0562], ["S", 0.7744, 0.2909, 0.9923], ["S", 0.7732, 0.291, 0.1196], ["Mo", 0.2736, 0.9578, 0.056], ["S", 0.9409, 0.6242, 0.9922], ["S", 0.9402, 0.6253, 0.1189], ["Mo", 0.1068, 0.1239, 0.0562], ["S", 0.7732, 0.7909, 0.9921], ["S", 0.7737, 0.7906, 0.1196], ["Mo", 0.2725, 0.4568, 0.0559], ["S", 0.9395, 0.1235, 0.993], ["S", 0.9398, 0.1233, 0.1199], ["Mo", 0.44, 0.791, 0.0555], ["S", 0.1063, 0.4576, 0.9928], ["S", 0.1069, 0.4575, 0.12], ["Mo", 0.4408, 0.2912, 0.0561], ["S", 0.1072, 0.9582, 0.9923], ["S", 0.1061, 0.9568, 0.1195], ["Mo", 0.6072, 0.6241, 0.0558], ["S", 0.2741, 0.2906, 0.9929], ["S", 0.2737, 0.2907, 0.1199], ["Mo", 0.7733, 0.957, 0.0561], ["S", 0.4395, 0.6234, 0.9923], ["S", 0.4395, 0.6236, 0.1188], ["Mo", 0.6071, 0.1242, 0.0557], ["S", 0.2731, 0.791, 0.9923], ["S", 0.2745, 0.7917, 0.1196], ["Mo", 0.7735, 0.4574, 0.0557], ["S", 0.4403, 0.1245, 0.9924], ["S", 0.4409, 0.1247, 0.1194], ["Mo", 0.9401, 0.7914, 0.0555], ["S", 0.607, 0.4574, 0.9923], ["S", 0.6076, 0.458, 0.1196], ["Mo", 0.9403, 0.2907, 0.0564], ["S", 0.6072, 0.9575, 0.992], ["S", 0.6065, 0.957, 0.1188], ["N", 0.2138, 0.7888, 0.2656], ["N", 0.5655, 0.8172, 0.4938], ["Be", 0.8274, 0.2479, 0.771], ["Hf", 0.0562, 0.1269, 0.7259], ["Be", 0.3769, 0.2264, 0.7711], ["Hf", 0.5366, 0.9229, 0.6297], ["O", 0.2324, 0.2559, 0.4855], ["O", 0.7956, 0.4941, 0.6867], ["O", 0.7519, 0.1016, 0.2304], ["Hf", 0.4672, 0.4079, 0.528], ["Hf", 0.7377, 0.4285, 0.7663], ["Hf", 0.904, 0.7816, 0.7348], ["O", 0.4333, 0.7917, 0.3758], ["O", 0.8727, 0.0292, 0.6699], ["Be", 0.0416, 0.7168, 0.2582], ["N", 0.2705, 0.7791, 0.5067], ["O", 0.1317, 0.9354, 0.4487], ["Hf", 0.05, 0.3684, 0.3881], ["N", 0.0321, 0.5387, 0.3498], ["Be", 0.3411, 0.9349, 0.2406], ["N", 0.184, 0.476, 0.7816], ["Hf", 0.3073, 0.9815, 0.4975], ["O", 0.7357, 0.6153, 0.7746], ["O", 0.3535, 0.0701, 0.7647], ["O", 0.2026, 0.4851, 0.5953], ["O", 0.5822, 0.7701, 0.6781], ["N", 0.1887, 0.8172, 0.6375], ["N", 0.9291, 0.1871, 0.7796], ["N", 0.1969, 0.5345, 0.4398], ["Hf", 0.0299, 0.3555, 0.8336], ["Be", 0.1532, 0.1324, 0.529], ["N", 0.0823, 0.242, 0.2583], ["O", 0.4596, 0.5612, 0.7783], ["O", 0.7279, 0.7101, 0.3234], ["Be", 0.6677, 0.9772, 0.4792], ["Hf", 0.5686, 0.2774, 0.4271], ["O", 0.1946, 0.794, 0.3832], ["Be", 0.2501, 0.2481, 0.4231], ["O", 0.4774, 0.9925, 0.5563], ["O", 0.0521, 0.5256, 0.5265], ["N", 0.4518, 0.9263, 0.7022], ["Hf", 0.5363, 0.0664, 0.7595], ["O", 0.3706, 0.5182, 0.5082], ["O", 0.4088, 0.2816, 0.2992], ["Be", 0.4354, 0.83, 0.5313], ["Be", 0.9012, 0.8228, 0.3216], ["Hf", 0.8179, 0.3304, 0.6565], ["N", 0.6875, 0.4208, 0.3627], ["O", 0.37, 0.2258, 0.4068], ["O", 0.7133, 0.3693, 0.5929], ["O", 0.664, 0.2905, 0.2618], ["Be", 0.1701, 0.9165, 0.3893], ["Hf", 0.7246, 0.7841, 0.5307], ["O", 0.8152, 0.7488, 0.465], ["Hf", 0.0495, 0.8818, 0.6122], ["O", 0.921, 0.9441, 0.5543], ["Hf", 0.8785, 0.0923, 0.5913], ["O", 0.1295, 0.2804, 0.6667], ["Hf", 0.5671, 0.0058, 0.3724], ["O", 0.7608, 0.0966, 0.5216], ["Hf", 0.2687, 0.3541, 0.299], ["N", 0.1584, 0.2567, 0.3699], ["Be", 0.5708, 0.5151, 0.7815], ["O", 0.0968, 0.2071, 0.5672], ["O", 0.3643, 0.3706, 0.6028], ["O", 0.3081, 0.7637, 0.7823], ["N", 0.0999, 0.9731, 0.6947], ["Hf", 0.6399, 0.1961, 0.5459], ["O", 0.0303, 0.4517, 0.6822], ["Be", 0.7517, 0.8578, 0.6551], ["Hf", 0.7175, 0.6107, 0.3969], ["O", 0.6975, 0.8934, 0.5972], ["O", 0.4768, 0.2237, 0.5176], ["Be", 0.1448, 0.6392, 0.4718], ["Be", 0.5599, 0.2892, 0.3069], ["O", 0.5004, 0.0027, 0.2374], ["Be", 0.1648, 0.5002, 0.7174], ["O", 0.1012, 0.283, 0.8901], ["Be", 0.2072, 0.2799, 0.615], ["Be", 0.0776, 0.3805, 0.6366], ["Hf", 0.4617, 0.7415, 0.7472], ["N", 0.6277, 0.9441, 0.7913], ["N", 0.8616, 0.2518, 0.343], ["O", 0.5624, 0.7835, 0.2343], ["O", 0.9415, 0.3008, 0.6], ["Hf", 0.4194, 0.5857, 0.6225], ["Hf", 0.2353, 0.6814, 0.3269], ["N", 0.3365, 0.5615, 0.306], ["Hf", 0.7732, 0.5821, 0.6145], ["Hf", 0.189, 0.6781, 0.5842], ["O", 0.5062, 0.1478, 0.3471], ["Hf", 0.1454, 0.4007, 0.5124], ["N", 0.5375, 0.3502, 0.781], ["O", 0.0494, 0.7356, 0.7547], ["O", 0.1104, 0.5755, 0.8603], ["Be", 0.6084, 0.9463, 0.248], ["N", 0.7118, 0.2331, 0.7276], ["N", 0.8361, 0.7661, 0.6553], ["Hf", 0.2239, 0.8812, 0.7176], ["O", 0.7314, 0.2836, 0.4735], ["N", 0.8998, 0.9379, 0.7793], ["Be", 0.9608, 0.598, 0.5164], ["O", 0.9997, 0.8253, 0.2741], ["O", 0.692, 0.1298, 0.6202], ["N", 0.6104, 0.5929, 0.5725], ["Hf", 0.8732, 0.1107, 0.2943], ["Be", 0.2024, 0.6242, 0.8081], ["O", 0.8493, 0.3649, 0.8149], ["O", 0.1981, 0.0248, 0.3411], ["Be", 0.3592, 0.1602, 0.3478], ["O", 0.0003, 0.6508, 0.4565], ["Hf", 0.5544, 0.7279, 0.3182], ["Be", 0.0902, 0.0858, 0.3495], ["Hf", 0.4145, 0.6606, 0.444], ["O", 0.9393, 0.9864, 0.3336], ["O", 0.3172, 0.5896, 0.6914], ["O", 0.1962, 0.0294, 0.5545], ["Be", 0.3029, 0.4261, 0.7755], ["O", 0.9771, 0.2781, 0.4613], ["O", 0.5365, 0.6226, 0.3962], ["O", 0.2712, 0.0308, 0.2364], ["Be", 0.0324, 0.668, 0.3891], ["Be", 0.9735, 0.7903, 0.446], ["O", 0.9365, 0.745, 0.3788], ["O", 0.718, 0.0579, 0.426], ["N", 0.4029, 0.7416, 0.5897], ["N", 0.6566, 0.9436, 0.315], ["O", 0.5974, 0.4626, 0.4612], ["Be", 0.8121, 0.1953, 0.4647], ["N", 0.9491, 0.6773, 0.5698], ["O", 0.925, 0.5568, 0.2477], ["Be", 0.6384, 0.1499, 0.2377], ["O", 0.2544, 0.2634, 0.7655], ["Be", 0.1599, 0.9322, 0.2815], ["Be", 0.8078, 0.0185, 0.7841], ["O", 0.4666, 0.0478, 0.4432], ["Hf", 0.8358, 0.4121, 0.3143], ["H", 0.4915, 0.7259, 0.2083], ["H", 0.0736, 0.2639, 0.2186], ["H", 0.8571, 0.5423, 0.2199], ["H", 0.3281, 0.1305, 0.2432], ["H", 0.1339, 0.2181, 0.8958], ["H", 0.0676, 0.6246, 0.8761], ["H", 0.611, 0.9165, 0.8316], ["H", 0.942, 0.9462, 0.8172]]}, "definitions": "The barrier for holes is the channel's valence edge less the insulator's, and that for electrons is the insulator's conduction edge less the channel's. By our own rule, the glass's valence edge passes over one filled level for every 20 anions, which in oxides usually puts it 0.2 to 0.7 eV under the highest, and with nitrogen can put it further. Its conduction edge passes over up to as many empty levels that are spread over fewer than ten atoms.", "run_times": ["r²SCAN and HSE06 on the channel in our DFT code, 2 runs (3 to 12 atoms): 8 to 30 s each on 16 vCPUs (AMD EPYC, Intel Xeon).", "melt, quench and vibrations of the glass with PET-MAD, 6 runs (120 atoms): 2,384 to 2,789 s each on 4 vCPUs (AMD EPYC).", "r²SCAN relaxation of the glass in our DFT code, 6 runs (120 atoms): 161 to 2,088 s each on 16 vCPUs (AMD EPYC, Intel Xeon).", "levels of the glass in our DFT code, once with HSE06 and twice with dielectric-dependent PBE0, 6 runs (120 atoms): 482 to 999 s each on 16 vCPUs (AMD EPYC, Intel Xeon).", "melt and quench of the film with PET-MAD, 16 runs (145 atoms): 2,393 to 2,933 s each on 4 vCPUs (AMD EPYC).", "relaxation of the sheet on the film with PET-MAD and D3, 16 runs (181 atoms): 491 to 1,113 s each on 4 vCPUs (AMD EPYC).", "r²SCAN+rVV10 relaxation of the stack in our DFT code, 16 runs (181 atoms): 78 to 226 s each on 16 vCPUs (AMD EPYC, Intel Xeon)."]}